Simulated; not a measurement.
{"material": "amorphous HfO₂", "nominal_atomic_percent": {"Hf": 33.33, "O": 66.67}, "how_its_cells_were_made": "The learned potential PET-MAD-S 1.6 cooled 6 melts of about 99 atoms (starting temperature 4300 to 4500 K) at 95 to 99 K/ps, with its pressure corrected to DFT's, to 45% of their starting temperature, and then to 300 K in a few ps. VASP, in r²SCAN+rVV10 without spin, then relaxed each glass's atoms and volume at 0 K. Springs kept the hot anions from pairing. So fast a quench leaves more disorder than a real glass has, and the composition may really crystallise or unmix.", "cells": 6, "density": {"method": "The volume that VASP's r²SCAN+rVV10 gave after the learned potential's quench.", "known_error": "It was 4% from the measured density (root mean square) in 45 oxide glasses and dense films.", "g_per_cm3": 9.55}, "thermal_conductivity": {"method": "Calculated by the harmonic theory of Allen and Feldman, in r²SCAN+rVV10 without spin, by our plane-wave PAW DFT code. That relaxed each cell's atoms again at its volume, to 0.003 eV/Å, and found its force constants by perturbation theory, at 500 eV and Γ. They were interpolated to 4×4×4 wavevectors, with the long-ranged forces of the Born charges. A mode's diffusivity sums its couplings to the others by the heat flux, and we gave that sum's delta function a Gaussian's standard deviation of 1.1 to 1.2 meV, which is four spacings of the lower half of the modes. The modes have Bose–Einstein statistics, and the structure is frozen at every temperature. Anharmonicity, the long free paths of sound waves, any electrons' heat and a film's interfaces are left out.", "known_error": "It usually reads low, and it failed its check on films. For about 55 bulk oxide glasses at room temperature, it gave a median 0.8 of the measured value, and 0.65 to 1.1 for eight in ten. About a quarter of those were measured as diffusivities, which we multiplied by our own heat capacities. For 19 oxide and nitride films the median was 0.8 too, but that range was 0.5 to 1.6, and it predicted the changes between one laboratory's films no better than assuming none. In–Zn and In–Ga–Zn oxides read 0.45 to 0.75, and no oxide of Hf or Zr could be checked. Other temperatures are nearly unchecked, and the cold values can be much lower still, as Si₃N₄'s was at 100 K.", "numerical_tests": "In tests on three to fourteen oxide cells each, other k-points, a higher cutoff or HSE06 moved the value at 300 K by under 2%. Twice the atoms moved Al₂O₃'s by 2%, and SiO₂'s by −1 ± 8%. VASP's force constants, with our own sum, agreed within 3% in two cells.", "at_300_k_w_per_m_k": 0.862, "its_standard_error_over_the_cells": 0.02, "by_cell_at_300_k_w_per_m_k": {"1": 0.847, "2": 0.814, "3": 0.875, "4": 0.915, "5": 0.905, "6": 0.817}, "thermal_diffusivity_at_300_k_mm2_per_s": 0.335, "by_temperature_w_per_m_k": {"100 K": 0.422, "150 K": 0.583, "200 K": 0.706, "250 K": 0.797, "300 K": 0.862, "400 K": 0.944, "500 K": 0.99, "600 K": 1.02}}, "minimum_thermal_conductivity": {"method": "Cahill and Pohl's formula, for comparison, with the speeds of sound from Voigt's averages of VASP's r²SCAN+rVV10 elastic constants. For those a learned potential proposed how the ions follow a strain.", "known_error": "For about 75 oxides and nitrides, the value at 300 K was a median 1.0 times the measured one, and 0.7 to 1.6 for eight in ten. Such cells' Young's moduli average about a fifth under the measured ones, so the speeds are probably a tenth low.", "longitudinal_and_transverse_speeds_km_per_s": [4.78, 2.41], "at_300_k_w_per_m_k": 0.91, "at_high_temperature_w_per_m_k": 1.0}, "thermodynamics": {"method": "Our harmonic sums over the same r²SCAN+rVV10 modes of our DFT code, at constant volume.", "known_error": "They weren't checked against measurements. They leave out anharmonicity, expansion, the glass transition and the configurational entropy.", "heat_capacity_j_per_g_k": {"100 K": 0.114, "150 K": 0.169, "200 K": 0.213, "250 K": 0.245, "300 K": 0.269, "400 K": 0.3, "500 K": 0.317, "600 K": 0.328}, "vibrational_entropy_at_300_k_j_per_k_and_mole_of_atoms": 20.3, "zero_point_energy_mev_per_atom": 67.5}, "vibrations": {"method": "Our sums over the same harmonic r²SCAN+rVV10 modes and Allen–Feldman diffusivities of our DFT code, with the cells pooled. A participation ratio is 1 where all atoms share a mode's energy equally.", "known_error": "They weren't checked against measurements. In four cells of various glasses, VASP's wavenumbers agreed within about 5 cm⁻¹ (root mean square). So small a cell describes the lowest band poorly, and overstates a localised mode's participation ratio.", "columns": ["per cent of the modes", "their mean diffusivity in mm²/s", "per cent of the conductivity at 300 K", "their mean participation ratio at Γ", "per cent of the infrared intensity at Γ, by the Born charges of every cell"], "by_wavenumber_per_cm": {"0 to 50": [1.9, 0.751, 5.6, 0.16, 0.1], "50 to 100": [8.2, 0.463, 14.8, 0.25, 0.6], "100 to 150": [10.4, 0.398, 15.9, 0.26, 1.4], "150 to 200": [9.3, 0.333, 11.6, 0.32, 3.0], "200 to 250": [8.1, 0.242, 7.0, 0.35, 6.0], "250 to 300": [6.6, 0.263, 5.9, 0.34, 13.7], "300 to 350": [6.3, 0.304, 6.2, 0.34, 15.8], "350 to 400": [6.7, 0.318, 6.5, 0.33, 13.5], "400 to 450": [6.9, 0.324, 6.3, 0.34, 11.6], "450 to 500": [7.0, 0.305, 5.6, 0.33, 10.0], "500 to 550": [6.6, 0.282, 4.4, 0.3, 7.8], "550 to 600": [5.6, 0.282, 3.4, 0.28, 6.6], "600 to 650": [4.5, 0.289, 2.6, 0.28, 3.9], "650 to 700": [3.2, 0.299, 1.7, 0.28, 1.8], "700 to 750": [3.8, 0.279, 1.7, 0.25, 1.7], "750 to 800": [2.9, 0.185, 0.8, 0.17, 1.5], "800 to 850": [1.4, 0.082, 0.1, 0.08, 0.9], "850 to 900": [0.5, 0.056, 0.0, 0.04, 0.4]}}, "dielectric_response": {"method": "Perturbation theory in r²SCAN+rVV10 by our DFT code, on a shifted 2×2×2 mesh, with the ions' part from the harmonic modes at Γ. One soft mode can dominate that part in a cell, so these are medians over every cell.", "known_error": "These weren't themselves checked against measurements. In 356 oxide cells both constants were a median 2% above those of a method in VASP, whose static constant erred by about 25% against measured oxides. That one was 1.6 to 1.8 times too high for five of nine films with much La or Zr, and only 0.4 to 0.6 of the four highest measured constants, those of Nb₂O₅, SrTa₂O₆, LaLuO₃ and a bismuth borate.", "electronic_dielectric_constant": 4.4, "static_dielectric_constant": 19.2, "mean_born_charges_e": {"Hf": 5.01, "O": -2.51}}, "run_times": ["r²SCAN+rVV10 relaxation, perturbation theory with a field and Allen–Feldman sums in our DFT code, 6 runs (99 atoms): 850 to 1,004 s each on 16 vCPUs (AMD EPYC)."]}